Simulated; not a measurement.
{"formula": "MgHf2In3", "space_group": "Cmmm", "property": "surface energy and work function", "of": {"face": "(0 0 1)", "terminations": ["Hf2In, with MgIn2 at 2.23 Å beneath it as cut", "MgIn2, with Hf2In at 2.23 Å beneath it as cut"]}, "method": {"name": "r²SCAN on a slab", "program": "dft", "known_error": "In our r²SCAN tests, work functions were 0.2 eV too low on average and up to 0.7 (37 faces of 16 crystals), and five elements' mean surface energies within 21% of measurement; compounds' are untested."}, "notes": ["The surface stress is rough: in our test on one face of a metal, it went from 0.8 to 1.9 N/m with the mesh and the thickness.", "The cut breaks 21.0 Hf–In (3.07 to 3.19 Å), 7.0 In–In (3.22 Å), 7.0 Mg–Hf (3.16 Å) and 7.0 Mg–In (3.06 Å) bonds per nm², for the two new faces together.", "The slab's two sides differ, so its energy and stress are their means, and any pair of numbers is in the order of the terminations.", "The slab is bare and stoichiometric. A learned potential (PET-OMat) chose its cut and starting positions, from which r²SCAN relaxed it, with its middle held. A reconstruction may have been missed, and no other thickness was tried.", "The values leave out spin–orbit coupling."], "structure": {"cell": {"a": 4.195, "b": 13.65, "c": 4.467}, "sites": [["Mg", "2a", 0, 0, 0], ["Hf", "4j", 0, 0.1633, 0.5], ["In", "2c", 0.5, 0, 0.5], ["In", "4i", 0, 0.3301, 0]], "relaxed_in": "r²SCAN", "starting_structure": "a guess, made by putting other elements into another crystal's structure, and relaxing or resizing it with learned potentials", "slab": {"atoms": 24, "thickness_A": 17.9, "surface_cell": {"a": 4.19, "b": 7.14, "gamma": 107.1}}}, "values": {"mean_surface_energy_J_per_m2": 1.38, "work_function_eV": [4.26, 3.99], "mean_tensile_surface_stress_averaged_over_directions_N_per_m": 1.9, "outer_atoms_move_out_from_slab_middle_A": [{"Hf": -0.07, "In": 0.23}, {"Mg": 0.21, "In": -0.02}]}, "ground_state": {"method": "r²SCAN", "program": "dft", "energy_above_hull_meV_per_atom": 0, "magnetic_order": "none"}, "notes_on_the_results": {"notes": ["Another cut of this face gives 1.36 J/m²."]}, "run_times": {"this_property": ["The learned potential PET-OMat, first guess at the structure, which DFT may not use (6 atoms): 10 s on 4 vCPUs (AMD EPYC).", "The learned potential PET-OMat, screening and relaxations of candidate slabs, 4 runs (at most 112 atoms): from 22 s (1 face) to 2.1 min (14 faces) on 16 vCPUs, summing to 3.8 min.", "r²SCAN relaxation in a fixed cell, 5 runs (cell with vacuum): from 13 s (12 atoms, 81 k-points, 4 steps) to 98 s (48 atoms, 27 k-points, 6 steps) on 16 vCPUs (AMD EPYC), summing to 4.8 min.", "r²SCAN single point, 10 runs: from 10 s (6 atoms, 1,690 k-points) to 2.3 min (48 atoms, 52 k-points, cell with vacuum) on 16 vCPUs, summing to 7.3 min.", "Together these used 4.2 vCPU-hours.", "These runs were for 5 cuts of its faces together."]}}